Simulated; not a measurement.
{"formula": "Ga5Al7", "space_group": "C2/m", "property": "relaxed structure and formation energy", "method": {"name": "r²SCAN", "program": "dft", "known_error": "On alloys and other crystals with few anions or none in our tests, it missed measured formation enthalpies by 0.05 eV per atom and volumes by 1.5% on average. Its competing phases and elements may have used any of our builds. Put on one zero, their energies agreed within 0.13 meV per atom in nine of ten, but about one magnetic run in fifty ended in another state."}, "notes": ["A learned potential took the relaxation's first steps, and DFT finished it. No distortion of lower symmetry was looked for, except any that an order of spins or orbitals brings, so the crystal may be unstable against one.", "The hull is built from a list of measured and predicted phases of these elements, in the same method. Most of those were relaxed by a learned potential and then loosely by DFT, which in a few left the potential's cell as it was.", "The states at the Fermi level are averaged over about 0.1 eV.", "A label such as Ga1 counts that element's sites, in the structure's order.", "The formation energy is relative to α-Ga and fcc Al.", "Our list of phases has no other structure of this formula, so none was compared."], "values": {"formation_energy_eV_per_atom": 0.091, "energy_above_hull_meV_per_atom": 91, "cohesive_energy_eV_per_atom": 3.19, "band_gap_eV": 0.0, "states_at_fermi_level_per_eV_per_atom": 0.36, "unenhanced_sommerfeld_coefficient_mJ_per_K2_per_mol_of_atoms": 0.85, "density_g_per_cm3": 4.5, "volume_Å3_per_atom": 16.53, "magnetic_order": "none", "dimensions_of_bonding": 3, "is_polar": false, "nearest_neighbours_Å": {"Ga–Al": 2.8, "Al–Al": 2.81}, "neighbours": {"Ga1": "10 Al (4 at 2.83, 2 at 2.84 and 4 at 2.87 Å) and 2 Ga at 2.90 Å [cuboctahedron]", "Ga2": "6 Al (3 at 2.81, 2 at 2.84 and 1 at 2.95 Å) and 6 Ga (2 at 2.86, 2 at 2.90 and 2 at 2.94 Å) [cuboctahedron]", "Ga3": "8 Al at 2.80 to 2.90 Å and 4 Ga (2 at 2.90 and 2 at 2.94 Å) [anticuboctahedron]", "Al1": "6 Ga (4 at 2.81 and 2 at 2.90 Å) and 6 Al (4 at 2.88 and 2 at 2.90 Å) [cuboctahedron]", "Al2": "4 Ga (1 at 2.81 and 3 at 2.84 Å) and 8 Al at 2.84 to 2.90 Å [anticuboctahedron]", "Al3": "7 Al at 2.81 to 2.90 Å and 5 Ga (1 at 2.82, 2 at 2.83 and 2 at 2.88 Å) [cuboctahedron]", "Al4": "7 Ga at 2.80 to 2.95 Å and 5 Al (2 at 2.84, 1 at 2.86 and 2 at 2.90 Å) [anticuboctahedron]"}, "lowest_mixture_of_other_formulas": [{"formula": "Al", "share_of_atoms": 0.583}, {"formula": "Ga", "share_of_atoms": 0.417}], "energy_above_that_mixture_meV_per_atom": 91}, "structure": {"cell": {"a": 14.558, "b": 2.896, "c": 10.562, "beta": 116.98}, "sites": [["Ga", "2a", 0, 0, 0], ["Ga", "4i", 0.1628, 0, 0.4924], ["Ga", "4i", 0.3028, 0, 0.248], ["Al", "2d", 0, 0.5, 0.5], ["Al", "4i", 0.0293, 0, 0.7515], ["Al", "4i", 0.3336, 0, 0.0025], ["Al", "4i", 0.3615, 0, 0.7518]], "relaxed_in": "r²SCAN", "before_relaxation": {"source": "a calculated one from the Alexandria database", "space_group": "C2/m", "cell": {"a": 15.423, "b": 2.805, "c": 10.729, "beta": 115.84}, "sites": [["Ga", "2a", 0, 0, 0], ["Ga", "4i", 0.1631, 0, 0.4917], ["Ga", "4i", 0.3023, 0, 0.2496], ["Al", "2d", 0, 0.5, 0.5], ["Al", "4i", 0.0281, 0, 0.7502], ["Al", "4i", 0.3336, 0, 0.0067], ["Al", "4i", 0.3634, 0, 0.756]]}}, "notes_on_the_results": {"notes": ["The relaxed crystal is itself among the listed phases, one from Alexandria.", "No moments survive from a start with parallel spins."]}, "run_times": {"relaxation_and_ground_state": ["The learned potential PET-MAD, first guess at the structure, which DFT may not use (12 atoms): 13 s on 4 vCPUs (AMD EPYC).", "r²SCAN single point, 2 runs (12 atoms): 6 s (192 k-points, light settings) and 14 s (54 k-points, spin-polarised) on 4 vCPUs (AMD EPYC).", "r²SCAN single point, 2 runs (12 atoms): 8 s (432 k-points) and 8 s (192 k-points, spin-polarised, light settings) on 16 vCPUs (AMD EPYC).", "r²SCAN relaxation, 2 runs (12 atoms): 15 s (225 k-points, 11 steps) and 29 s (432 k-points, 13 steps) on 16 vCPUs (AMD EPYC).", "r²SCAN single point with band energies (12 atoms, 240 k-points, bands at 314 k-points): 12 s on 16 vCPUs (AMD EPYC).", "Together these used 21 vCPU-minutes."]}}